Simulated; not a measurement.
{"series": "β-Hydride elimination from NHMe in MCl2(NHMe), in the gas", "what_changes": "the central atom, M", "about": "These values are gathered from the members' own records, and the series may have further members that aren't given here. A pair of members is compared in the methods that have both. The methods disagree on it if two put it in opposite orders, each by more than any stated margin, and it's otherwise too close to tell if one is within that margin. Signs are counted likewise. A percentage is null where the mean size is within the margin. Agreement between methods doesn't show that they're right.", "quantities": [{"quantity": "the reaction's enthalpy at 298 K, in kJ/mol", "methods_and_checks": ["Single points, in Gaussian bases, on PBE0-D3(BJ) structures, with shared vibrational and spin–orbit terms. CCSD(T) is in a triple-zeta basis, with MP2's correction to quadruple zeta. A member may never have been made. The check that follows covers only the members that are marked as within it. On 16 measured enthalpies of reductive elimination (of H2, CH4, SiH4 or a halogen, mostly from groups 13 and 14), ωB97M-V is off by a mean of 11 kJ/mol (3.7%), and passes the marks that were set beforehand."], "members": [{"member": "BCl2(NHMe)", "ωB97M-V": 243.3, "PBE0-D3(BJ)": 257.0, "r²SCAN-D4": 249.5, "ωB97M(2)": 243.2, "CCSD(T)": 235.8}, {"member": "AlCl2(NHMe)", "ωB97M-V": 197.6, "PBE0-D3(BJ)": 208.8, "r²SCAN-D4": 206.6, "ωB97M(2)": 197.8, "CCSD(T)": 194.9}, {"member": "GaCl2(NHMe)", "ωB97M-V": 139.9, "PBE0-D3(BJ)": 153.2, "r²SCAN-D4": 147.8, "ωB97M(2)": 145.1, "CCSD(T)": 142.6}, {"member": "InCl2(NHMe)", "ωB97M-V": 103.4, "PBE0-D3(BJ)": 116.1, "r²SCAN-D4": 111.3, "ωB97M(2)": 109.1, "CCSD(T)": 105.2}], "agreement": {"margin": 4.0, "all methods": {"on_each_member's_sign": {"agree": 4, "disagree": 0}, "on_each_pair's_order": {"agree": 6, "disagree": 0}}, "PBE0-D3(BJ) against ωB97M-V": {"on_each_member's_sign": {"agree": 4, "disagree": 0}, "on_each_pair's_order": {"agree": 6, "disagree": 0}, "mean_difference": 12.7, "mean_absolute_difference_as_percent_of_the_mean_size": 7.4, "mean_absolute_difference_in_changes_between_members_as_percent_of_their_mean_size": 1.7}, "r²SCAN-D4 against ωB97M-V": {"on_each_member's_sign": {"agree": 4, "disagree": 0}, "on_each_pair's_order": {"agree": 6, "disagree": 0}, "mean_difference": 7.75, "mean_absolute_difference_as_percent_of_the_mean_size": 4.5, "mean_absolute_difference_in_changes_between_members_as_percent_of_their_mean_size": 1.8}, "ωB97M(2) against ωB97M-V": {"on_each_member's_sign": {"agree": 4, "disagree": 0}, "on_each_pair's_order": {"agree": 6, "disagree": 0}, "mean_difference": 2.75, "mean_absolute_difference_as_percent_of_the_mean_size": 1.6, "mean_absolute_difference_in_changes_between_members_as_percent_of_their_mean_size": 4.7}, "CCSD(T) against ωB97M-V": {"on_each_member's_sign": {"agree": 4, "disagree": 0}, "on_each_pair's_order": {"agree": 6, "disagree": 0}, "mean_difference": -1.43, "mean_absolute_difference_as_percent_of_the_mean_size": 2.1, "mean_absolute_difference_in_changes_between_members_as_percent_of_their_mean_size": 7.4}}}, {"quantity": "the saddle point's enthalpy over the separate reactants at 298 K, in kJ/mol", "methods_and_checks": ["Single points, in Gaussian bases, on PBE0-D3(BJ) structures, with shared vibrational and spin–orbit terms. CCSD(T) is in a triple-zeta basis, with MP2's correction to quadruple zeta. A member may never have been made. The check that follows covers only the members that are marked as within it. A check on 9 measured activation energies (of β-hydride elimination from alkyls of B, Al and Ga, and of the decay of SiH4, Si2H6 and GeH4) missed its marks, as only 5 gave a saddle in PBE0. With ωB97M-V added for such saddles, 9 of the same cases give one, and ωB97M-V is off by a mean of 10 kJ/mol (6.3%), and most on Si2H6, whose saddle lies under its products. Its changes between like molecules are 83% off, and too few are clear for a verdict."], "members": [{"member": "BCl2(NHMe)", "ωB97M-V": 273.4, "PBE0-D3(BJ)": 271.0, "r²SCAN-D4": 266.7, "ωB97M(2)": 277.6, "CCSD(T)": 276.7}, {"member": "AlCl2(NHMe)", "note": "In enthalpy the saddle lies below the separate products, so parting those takes more than this barrier.", "ωB97M-V": 168.2, "PBE0-D3(BJ)": 162.6, "r²SCAN-D4": 153.1, "ωB97M(2)": 172.0, "CCSD(T)": 171.1}, {"member": "GaCl2(NHMe)", "ωB97M-V": 184.0, "PBE0-D3(BJ)": 180.0, "r²SCAN-D4": 169.5, "ωB97M(2)": 186.8, "CCSD(T)": 184.8}, {"member": "InCl2(NHMe)", "ωB97M-V": 164.0, "PBE0-D3(BJ)": 162.0, "r²SCAN-D4": 151.0, "ωB97M(2)": 166.6, "CCSD(T)": 166.2}], "agreement": {"margin": 4.0, "all methods": {"on_each_member's_sign": {"agree": 4, "disagree": 0}, "on_each_pair's_order": {"agree": 5, "disagree": 0, "too_close_to_tell": 1}}, "PBE0-D3(BJ) against ωB97M-V": {"on_each_member's_sign": {"agree": 4, "disagree": 0}, "on_each_pair's_order": {"agree": 5, "disagree": 0, "too_close_to_tell": 1}, "mean_difference": -3.5, "mean_absolute_difference_as_percent_of_the_mean_size": 1.8, "mean_absolute_difference_in_changes_between_members_as_percent_of_their_mean_size": 3.6}, "r²SCAN-D4 against ωB97M-V": {"on_each_member's_sign": {"agree": 4, "disagree": 0}, "on_each_pair's_order": {"agree": 5, "disagree": 0, "too_close_to_tell": 1}, "mean_difference": -12.3, "mean_absolute_difference_as_percent_of_the_mean_size": 6.2, "mean_absolute_difference_in_changes_between_members_as_percent_of_their_mean_size": 7.8}, "ωB97M(2) against ωB97M-V": {"on_each_member's_sign": {"agree": 4, "disagree": 0}, "on_each_pair's_order": {"agree": 6, "disagree": 0}, "mean_difference": 3.35, "mean_absolute_difference_as_percent_of_the_mean_size": 1.7, "mean_absolute_difference_in_changes_between_members_as_percent_of_their_mean_size": 1.7}, "CCSD(T) against ωB97M-V": {"on_each_member's_sign": {"agree": 4, "disagree": 0}, "on_each_pair's_order": {"agree": 6, "disagree": 0}, "mean_difference": 2.3, "mean_absolute_difference_as_percent_of_the_mean_size": 1.2, "mean_absolute_difference_in_changes_between_members_as_percent_of_their_mean_size": 2.4}}}]}